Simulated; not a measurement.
{"formula": "Ce4N2Te2Se", "space_group": "C2/m", "property": "electric field gradients and quadrupole couplings", "method": {"name": "r²SCAN+rVV10", "program": "dft", "known_error": "In our tests on 74 crystals, none a known magnet or with a U, 83 quadrupole couplings lay typically 10% from the measured ones, but small ones can be far off, and in four salts with nearly degenerate d orbitals Fe's Mössbauer splittings were mostly 1.6 to 3 times too large."}, "notes": ["The gradients are for atoms at rest. Vzz is the tensor's principal value of largest size. A coupling is the size of eQVzz/h, for the isotope's tabulated quadrupole moment Q (Stone, IAEA, INDC(NDS)-0833, 2021). A site's number counts its element's sites in the structure's order.", "Spin–orbit coupling is left out, which can move the gradients at and beside Ce and Te. In our tests it moved some heavy elements' by next to nothing, and Bi's in Bi₂Se₃ by over half.", "The gradients are those of the magnetic state, whose order, uneven filling of the orbitals or slight distortion can give a site a gradient or an asymmetry that the structure's symmetry forbids. Where it makes a site's atoms differ, the largest is given. An NQR line leaves out the hyperfine field of that order, which would split it.", "The remaining notes are on the crystal's structure and ground state.", "r²SCAN leaves the 4f electron of trivalent Ce at the Fermi level, which can make an insulator a metal. A partly filled 4f shell has several states in r²SCAN, and a calculation can end in one that is up to 0.1 eV per atom above the lowest.", "r²SCAN+rVV10 can give a metal moments that are too large, or that the real one lacks, and can choose the wrong order."], "caution": "Some of these results are doubtful; see the notes after them.", "structure": {"cell": {"a": 15.772, "b": 4.1, "c": 7.647, "beta": 110.88}, "sites": [["Ce", "4i", 0.2127, 0, 0.1538], ["Ce", "4i", 0.462, 0, 0.2412], ["N", "4i", 0.3246, 0, 0.023], ["Te", "4i", 0.1332, 0, 0.5365], ["Se", "2a", 0, 0, 0]], "relaxed_in": "r²SCAN+rVV10", "starting_structure": "a calculated one from the Alexandria database"}, "values": {"sites": {"Ce1": {"Vzz_1e21_V_per_m2": null}, "Ce2": {"Vzz_1e21_V_per_m2": null}, "N": {"Vzz_1e21_V_per_m2": -1.09, "asymmetry": 0.12, "Vzz_axis": "at 13° to its shortest bond (to Ce)", "isotope": "14N", "quadrupole_coupling_size_MHz": 0.54, "highest_NQR_line_MHz": 0.421}, "Te": {"Vzz_1e21_V_per_m2": 1.06, "asymmetry": 0.22}, "Se": {"Vzz_1e21_V_per_m2": 4.16, "asymmetry": 0.87}}}, "ground_state": {"method": "r²SCAN+rVV10", "program": "dft", "energy_above_hull_meV_per_atom": 0, "magnetic_order": "ferromagnetic", "kind_of_order_is_decided_in_this_method": false}, "notes_on_the_results": {"notes": ["In 10²¹ V/m², Vzz comes out as +6.19 (asymmetry 0.29) at Ce1 and −10.8 (asymmetry 0.19) at Ce2. That isn't given as a value, since the f shell may be partly filled, and this calculation can't be relied on for which of its orbitals are filled.", "By Löwdin's projections, N's p orbital along the axis of Vzz holds 1.35 electrons, and the two across it 1.35 each on average. These counts move charge from anions to cations, so they compare only between sites with like neighbours, and to about 0.03 electron. In our tests an imbalance of under 0.2 electron followed the gradient poorly.", "At Te and Se, a coarser mesh of k-points may change the gradient by up to a quarter, or by 0.04 × 10²¹ V/m² where it is small.", "Where the asymmetry is near 1, Vzz's sign and axis say little.", "The remaining notes are on the crystal's structure and ground state.", "The magnetic order is undecided, since the lowest states are too close to rank with confidence."]}, "run_times": {"this_property": ["r²SCAN+rVV10 single point with electric field gradients, 2 runs (9 atoms, spin-polarised): 5.7 min (1,760 k-points) and 11 min (972 k-points) on 16 vCPUs.", "r²SCAN+rVV10 single point (9 atoms, 576 k-points, spin-polarised): 4.0 min on 16 vCPUs (Intel Xeon).", "Together these used 5.4 vCPU-hours."]}}